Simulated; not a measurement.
{"formula": "MgPt3", "space_group": "Pm-3m", "property": "phonon-limited electrical resistivity", "method": {"name": "Harmonic phonons and their coupling to the electrons by linear response in PBEsol, with spin–orbit coupling, and then the Boltzmann equation, whose result our own script scales to the converged plasma energy", "program": "dft", "known_error": "In our tests on 16 heavy metals it gave 0.6 to 1.3 times the measured resistivities, and typically 0.85 times."}, "notes": ["The mesh of phonons stands for a supercell 12 Å wide. The electrons' smearing of 0.4 eV, with which the phonons were calculated, can hide a weak charge-density wave. For the sums over the Fermi surface, the phonons and their coupling were interpolated onto a much denser mesh.", "The wire is a square one along an edge of the cubic cell, whose walls scatter every electron diffusely. Wires in other directions may differ: in our two tests on cubic metals, they gave up to 7% more in NiAl, and about twice as much in ReO₃.", "In our tests on 19 superconductors, which were without spin–orbit coupling, λ in PBEsol missed the value inferred from experiment by a factor of 1.4 on average.", "It's in PBEsol since we don't run r²SCAN's linear response with spin–orbit coupling."], "caution": "Some of these results are doubtful; see the notes after them.", "values": {"resistivity_300K_microohm_cm": 19, "resistivity_rise_300K_percent_per_K": 0.35, "resistivity_77K_microohm_cm": 3.5, "resistivity_of_8nm_wire_along_best_of_three_axes_300K_microohm_cm": 28, "current_weighted_mean_free_path_300K_nm": 4.8, "drude_lifetime_300K_fs": 8.5, "electronic_thermal_conductivity_by_wiedemann_franz_300K_W_per_m_K": 39, "plasma_energy_eV": 5.5, "root_mean_square_fermi_speed_1e6_m_per_s": 0.4, "states_of_both_spins_at_fermi_level_per_eV_per_atom": 1.08, "electron_phonon_coupling_lambda": 0.49, "transport_electron_phonon_coupling": 0.5, "phonon_energy_below_which_half_of_the_transport_coupling_lies_meV": 13, "phonon_energy_below_which_half_of_the_resistivity_at_77K_lies_meV": 13}, "structure": {"cell": {"a": 3.928}, "sites": [["Mg", "1a", 0, 0, 0], ["Pt", "3c", 0, 0.5, 0.5]], "relaxed_in": "r²SCAN", "starting_structure": "a calculated one from the Materials Project"}, "ground_state": {"method": "r²SCAN", "program": "dft", "energy_above_hull_meV_per_atom": 0, "magnetic_order": "none"}, "notes_on_the_results": {"notes": ["The values aren't for the structure given, but for the one to which it relaxes again in PBEsol without spin–orbit coupling, where its volume is 1.4% smaller.", "The density of states is averaged over much less than 0.1 eV, and a mean over that range differs from it.", "In μΩ cm, the resistivity is 1207 times the transport coupling, λ_tr, over the square of the plasma energy in eV, times 0.97 for how fully 300 K excites the phonons, and times 0.98 for the rest: the current favours the states that scatter least, and the bands change within kT of the Fermi level. The rise with temperature and the value at 77 K are by Ziman's formula, which at 77 K lay 10 to 80% above the full Boltzmann equation in our tests.", "The mean free path isn't scaled to the converged plasma energy, and its convergence with the mesh for the Fermi surface wasn't checked. With an eighth of the points on the mesh for the Fermi surface, the resistivity comes out 1% lower, and the wire's differs by 1%. The full mesh's density of states is within 3% of the converged one. The phonons' own mesh wasn't refined. The phonons were calculated directly at none of the wavevectors that would double the primitive cell, so an instability there could be missed.", "The Fermi level lies on a narrow peak, where the density of states is 29% above its mean over about 0.2 eV either way. The smeared phonons don't feel that peak, and scattering would wash it out, so λ may be too high."]}, "run_times": {"this_property": ["PBEsol single point (4 atoms, 128 k-points): 5 s on 4 vCPUs (Intel Xeon).", "PBEsol relaxation, 2 runs (4 atoms): 7 s (686 k-points, 5 steps) and 15 s (3,456 k-points, 4 steps) on 4 vCPUs (Intel Xeon).", "PBEsol+SOC DFPT electron–phonon coupling with its ground state, Boltzmann resistivity and Eliashberg equations (4 atoms, 9×9×9 k-mesh, 3×3×3 q-mesh, 26×26×26 fine k- and q-mesh): 4.9 min on 60 vCPUs (Intel Xeon).", "Together these used 5.0 vCPU-hours."]}}